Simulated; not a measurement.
{"film": "amorphous SiBCN with 8% H", "gas": "H₂", "method": "Plane-wave PAW DFT in VASP 6.6.1, at Γ, in fixed periodic cells with one neutral molecule or atom of the gas. The learned potential PET-MAD-S 1.6, with D3, proposed the sites and paths, and chose the optimiser's steps. Any structure here was then relaxed on r²SCAN+rVV10's own forces, with a cutoff of 400 eV and VASP's standard PAW datasets for most non-metals. Those settings also gave the vibrations, and leave multiple bonds such as N₂'s about 1% too long. Energies are single points at those structures, with more accurate datasets and a cutoff of 600 eV, in r²SCAN+rVV10, rev-vdW-DF2, PBE0-D3(BJ) and r²SCAN. The last lacks long-range dispersion, and any of them may prefer another site or path than the first's. Spin is assumed to be absent. Energies have no zero-point or thermal term, unless they say so.", "cells": "The film is modelled by 5 periodic cells, with no surface, which were chosen from 12 for a low energy and a wide gap. Each was built from chosen groups, with no dangling bond, by Wooten, Winer and Weaire's bond switching on our own rough springs, at a chosen 2.3 g/cm³, so its chemistry is assumed, and a deposited film has more defects. The learned potential PET-MAD-S 1.6 then relaxed each, with or without a brief anneal, and kept whichever of 20 or more local disturbances lowered it, and r²SCAN+rVV10 relaxed it to zero stress. Relaxing them broke a few bonds in four of the five, so their gaps may be those of defects. This case tried 5 of them, with their atoms relaxed again in VASP.", "check_against_measurements": "This case has no verdict of its own. r²SCAN+rVV10's medians, with zero-point energy, were compared with measurements by marks that were set beforehand. Plain, melt-quenched amorphous SiO₂ passes, against silica glass. For He, Ne, H₂, O₂, Ar and N₂ the barriers to diffusion are off by 0.11 eV (14%) on average, and the permeabilities, at 200 to 1,000 °C, by a factor of 5. With Kr too, the permeabilities' activation energies are off by 0.16 eV (19%). Ar's barriers are too high, and O₂'s and N₂'s too low. SiO₂ of ordinary density that was built by bond switching is too open: its permeabilities are about 30 times too high, and their activation energies just miss their mark of 25%. A looser set of four barriers to diffusion, whose real films may differ from these cells, is off by 44%, and misses its mark of 35%. He's in amorphous ZrSiO₄ is within 1%, and water's is too low by under 10% in SiO₂ and by about a quarter in porous SiCOH, but H₂'s in hydrogenated carbon is six times too high. Against membranes that probably have pores or defects, with no mark, the activation energies of He and H₂ in SiC:H are six to eight times too high, and in the most methylated SiCOH, He's is about 20% too high and CO₂'s a third of the measured one. So a deposited film may pass a gas far more easily than these cells do.", "known_errors": "These are of the barrier to permeation in r²SCAN+rVV10, with percentages of the values' mean size. A case's cells scatter by 0.42 eV (37%) on average, as a standard deviation, so a median of five is itself rough. In cells of 22 films, nearly all of light elements, eight k-points or single points in a second code (our DFT code) each moved it by under 0.01 eV (under 1%) on average. Relaxing at the final settings moved it by 0.02 eV (1%), mostly through one cell that fell by a fifth. In the learned potential, eight copies of the cell with one molecule lowered it by 0.04 eV (3%) on average, and by up to 0.12 eV, in the 20 that converged. A harder search from another seed gave the same value, to 0.03 eV, in 24 of 28 cells, a lower one in two, a higher one in one, and no path in one. ", "film_alone": {"atoms_in_a_cell": {"Si": 28, "B": 24, "N": 54, "C": 8, "H": 10}, "density_g_per_cm3": 2.39, "median_gap_at_Γ_eV": {"r²SCAN+rVV10": 2.67, "rev-vdW-DF2": 2.27, "PBE0-D3(BJ)": 4.09, "r²SCAN": 2.69}}, "definitions": "A cell's path is the lowest that was found on which the gas can go on without end, in any one direction, through the periodic film. A window is a narrow place between two voids, and a top is a maximum of the energy along a path. The barrier to permeation is the highest top's energy minus the free gas's, and is negative where the whole path lies below that. The barrier to diffusion is that top's energy minus the cell's lowest site's, for a gas that has come to equilibrium among the sites. The gas has to stay whole, with no new covalent bond, though it may bind to a metal's ion, and H₂O, NH₃, HF and H₂ to any cation. Nothing here includes pinholes, cracks, grain boundaries, pores wider than a cell or transport after a reaction, any of which can carry far more in a real film. The potential searched the windows, dropping any hop in which the gas reacts, and it alone shows that a path joins up. DFT converged those of its tops that could be the highest, and their rivals, and then relaxed to both sides of the highest. A ring is a loop of the film's bonds at that top. The gas is followed in straight lines from the top to the minima on both sides, and may cross the smallest ring well before or after the top, which counts only if that ring is still whole. A larger ring is also named if one was found around the gas at the top. A top's lowest vibration is taken for the one along the path, and is left out. The gas's vibrations are harmonic, with the film held. One whose force constant is negative or under 0.05 eV/Å² is listed as soft, and is raised to that wherever it's used. The film's strain energy is that of its atoms as they stand, with the gas taken away, minus the relaxed film's. Two of the film's atoms count as bonded up to 0.33 Å beyond their covalent radii's sum, but not a metal to a metal, Si or Ge, nor two cations that only share an edge. A bond is listed as broken or made only if their distance also changes by more than 0.5 Å.", "cells_with_a_value": 5, "doubts": ["Some of these results are doubtful; see the notes after them."], "median_barrier_to_permeation_eV": {"r²SCAN+rVV10": 0.36, "rev-vdW-DF2": 0.43, "PBE0-D3(BJ)": 0.27, "r²SCAN": 0.46}, "methods_with_dispersion_agree_on_that": {"on_the_sign": true, "spread_eV": 0.16, "as_a_percent_of_r²SCAN+rVV10's": 44}, "median_barrier_to_diffusion_eV": {"r²SCAN+rVV10": 0.52, "rev-vdW-DF2": 0.6, "PBE0-D3(BJ)": 0.46, "r²SCAN": 0.52}, "r²SCAN+rVV10's_medians_with_the_gas's_zero-point_energy_eV": {"permeation": 0.48, "diffusion": 0.57}, "rough_permeability": {"about": "By transition-state theory at each cell's highest top alone: (kT/h) × (q_top/q_gas) × exp(−E/kT) × L²/(3V) ÷ RT. E is the barrier to permeation with no zero-point energy, L the path's repeat and V the cell's volume. q_top is the partition function of the gas's vibrations there, less the lowest, and q_gas the free ideal gas's in a unit volume, both from the bottoms of their wells. Every method takes r²SCAN+rVV10's vibrations. For a dilute gas, the flux through a film is this times the difference in pressure, divided by the thickness. It leaves out other paths and tops, tunnelling, the film's own motion and any change in the film on heating. It's therefore uncertain by a power of ten at best, and by many where the barrier is high, the film is cold or the cells differ.", "median_log10_of_mol_per_m_s_Pa": {"25 °C": {"r²SCAN+rVV10": -20.7, "rev-vdW-DF2": -21.9, "PBE0-D3(BJ)": -19.3, "r²SCAN": -22.4}, "200 °C": {"r²SCAN+rVV10": -17.9, "rev-vdW-DF2": -18.7, "PBE0-D3(BJ)": -17.0, "r²SCAN": -18.9}, "400 °C": {"r²SCAN+rVV10": -16.5, "rev-vdW-DF2": -17.0, "PBE0-D3(BJ)": -15.8, "r²SCAN": -17.2}}, "r²SCAN+rVV10's_in_each_cell": {"25 °C": [-20.2, -15.5, -25.3, -36.2, -20.7], "200 °C": [-17.7, -14.4, -20.9, -27.9, -17.9], "400 °C": [-16.3, -13.9, -18.6, -23.6, -16.5]}}, "by_cell": {"cell 1": {"search": "The potential tried 71 windows and relaxed 11 hops among 24 sites, in 13,216 force calls. The path repeats after 11.1 Å. DFT was run at 1 of its 4 tops, and at 1 of rival paths.", "highest_top": {"energy_above_the_free_gas_eV": {"r²SCAN+rVV10": 0.31, "rev-vdW-DF2": 0.38, "PBE0-D3(BJ)": 0.22, "r²SCAN": 0.41}, "r²SCAN+rVV10": {"it_is": "a converged saddle", "zero-point_energy_above_the_free_gas's_eV": 0.13, "gas's_wavenumbers_per_cm": [360, 470, 610, 760, 4340], "gas's_bonds_Å": [0.744], "nearest_contacts_Å": "H···H 1.86, H···N 2.12, H···N 2.17, H···Si 2.55, H···N 2.69, H···N 2.70", "gas's_Bader_charge": -0.03, "from_its_centre_to_the_untouched_film's_nearest_atom_Å": 1.91, "film's_largest_move_Å": "N 0.08", "film's_strain_energy_eV": 0.04, "film's_bonds_changed": "none", "gas's_atoms_from_its_centre_Å": "H -0.08 -0.26 -0.26; H 0.08 0.26 0.26", "film's_atoms_within_4_Å_of_that_centre": "H 1.57 -0.38 -1.09; N 1.38 1.53 1.33; N -1.53 -1.38 -1.43; N -2.58 0.05 0.70; N 2.53 -0.08 -0.91; Si -2.26 -1.53 0.09; Si 2.58 1.33 0.13; N -1.29 -2.59 0.98; B -1.96 -0.34 -2.31; H -1.47 2.45 1.46; B -3.28 0.82 -0.29; N -0.87 3.17 1.09; B -2.80 0.12 2.14; Si 1.43 1.09 3.04; Si 0.67 3.05 1.75; H 2.02 -2.12 -2.13; C -3.14 0.53 -1.84; N -2.08 -0.79 2.95; N 0.61 -0.27 3.65; H 0.94 -1.19 3.39; B 3.55 -0.91 -1.53; Si -1.84 -2.43 2.58"}}, "barrier_to_diffusion_eV": {"r²SCAN+rVV10": 0.51, "rev-vdW-DF2": 0.58, "PBE0-D3(BJ)": 0.43, "r²SCAN": 0.49}, "the_step_across_that_top_in_r²SCAN+rVV10": {"gas's_move_Å": 5.1, "film's_largest_move_Å": 0.1, "smallest_ring_found_that_the_gas_passes_through": "Si₆B₄N₁₀", "larger_ring_found_around_the_gas_at_the_top": "Si₈B₃N₁₁", "top_above_the_minima_on_its_two_sides,_at_the_relaxations'_settings_eV": [0.48, 0.45]}}, "cell 2": {"search": "The potential tried 71 windows and relaxed 18 hops among 23 sites, in 14,486 force calls. The path repeats after 11.1 Å. DFT was run at 2 of its 6 tops, and at 2 of rival paths.", "highest_top": {"energy_above_the_free_gas_eV": {"r²SCAN+rVV10": 0.09, "rev-vdW-DF2": 0.12, "PBE0-D3(BJ)": 0.05, "r²SCAN": 0.19}, "r²SCAN+rVV10": {"it_is": "a converged saddle", "zero-point_energy_above_the_free_gas's_eV": 0.09, "gas's_wavenumbers_per_cm": [170, 330, 460, 560, 4360], "gas's_bonds_Å": [0.745], "nearest_contacts_Å": "H···H 1.84, H···H 2.13, H···N 2.57, H···B 2.62, H···N 2.76, H···N 2.76", "gas's_Bader_charge": 0.0, "from_its_centre_to_the_untouched_film's_nearest_atom_Å": 1.78, "film's_largest_move_Å": "H 0.14", "film's_strain_energy_eV": 0.02, "film's_bonds_changed": "none", "gas's_atoms_from_its_centre_Å": "H -0.13 0.02 -0.35; H 0.13 -0.02 0.35", "film's_atoms_within_4_Å_of_that_centre": "H -1.57 0.25 1.01; H 1.17 -1.79 -0.20; N -1.80 0.46 1.98; B 1.31 2.39 -0.53; B 1.81 0.31 -2.09; N 2.13 1.38 -1.18; N 1.19 -2.29 -1.09; N -0.06 2.79 -0.94; N -0.68 2.71 1.39; B -1.37 1.80 2.35; C 0.74 0.41 -3.24; B -0.94 3.27 0.05; Si -1.11 -0.14 -3.22; Si -0.28 -3.02 -1.67; N -1.03 -1.85 -2.79; H -1.81 -3.06 0.15; B 2.18 -2.01 -2.09; N 2.90 -0.71 -2.20; H -0.04 3.30 -1.83; N 1.97 3.20 0.54; N -1.14 -3.66 -0.34; Si -2.79 -0.84 2.69; N -2.84 0.39 -2.75"}}, "barrier_to_diffusion_eV": {"r²SCAN+rVV10": 0.27, "rev-vdW-DF2": 0.31, "PBE0-D3(BJ)": 0.25, "r²SCAN": 0.26}, "the_step_across_that_top_in_r²SCAN+rVV10": {"gas's_move_Å": 3.2, "film's_largest_move_Å": 0.0, "smallest_ring_found_that_the_gas_passes_through": "Si₄B₅N₉", "top_above_the_minima_on_its_two_sides,_at_the_relaxations'_settings_eV": [0.08, 0.25]}}, "cell 3": {"search": "The potential tried 71 windows and relaxed 11 hops among 21 sites, in 13,690 force calls. The path repeats after 11.2 Å. DFT was run at 1 of its 3 tops, and at 1 of rival paths.", "highest_top": {"energy_above_the_free_gas_eV": {"r²SCAN+rVV10": 0.6, "rev-vdW-DF2": 0.68, "PBE0-D3(BJ)": 0.51, "r²SCAN": 0.7}, "r²SCAN+rVV10": {"it_is": "a converged saddle", "zero-point_energy_above_the_free_gas's_eV": 0.15, "gas's_wavenumbers_per_cm": [380, 480, 610, 870, 4390], "gas's_bonds_Å": [0.741], "nearest_contacts_Å": "H···H 1.79, H···H 1.93, H···N 2.11, H···N 2.25, H···B 2.30, H···B 2.41", "gas's_Bader_charge": -0.01, "from_its_centre_to_the_untouched_film's_nearest_atom_Å": 1.54, "film's_largest_move_Å": "H 0.24", "film's_strain_energy_eV": 0.11, "film's_bonds_changed": "none", "gas's_atoms_from_its_centre_Å": "H 0.25 0.25 0.10; H -0.25 -0.25 -0.10", "film's_atoms_within_4_Å_of_that_centre": "H -1.16 0.46 1.26; H 0.38 1.96 -0.78; B 1.97 -1.25 0.46; N -1.77 1.25 1.06; N 2.33 -0.25 -0.61; N -1.39 -1.91 -0.74; B -0.07 -2.50 -0.95; C 0.95 -2.48 0.31; N 1.25 2.40 -0.48; B -2.12 -1.13 -1.72; N -2.71 0.09 -1.33; B -2.94 0.71 0.24; Si 2.68 1.53 -0.79; N 2.72 -1.13 1.66; N -1.24 -2.57 1.92; Si -1.27 2.55 2.05; B 0.12 -3.07 1.71; N 0.12 1.96 3.02; Si -1.92 -3.06 0.39; H -0.06 1.08 3.51; N -3.61 -0.42 1.08; B 3.49 0.12 1.71; Si 1.04 3.77 0.52; Si 3.41 -0.51 -1.94"}}, "barrier_to_diffusion_eV": {"r²SCAN+rVV10": 0.77, "rev-vdW-DF2": 0.87, "PBE0-D3(BJ)": 0.69, "r²SCAN": 0.77}, "the_step_across_that_top_in_r²SCAN+rVV10": {"gas's_move_Å": 9.8, "film's_largest_move_Å": 0.0, "smallest_ring_found_that_the_gas_passes_through": "Si₃B₄CN₆", "top_above_the_minima_on_its_two_sides,_at_the_relaxations'_settings_eV": [0.77, 0.78]}}, "cell 4": {"search": "The potential tried 71 windows and relaxed 23 hops among 27 sites, in 19,538 force calls. The path repeats after 10.5 Å. DFT was run at 1 of its 6 tops, and at 1 of rival paths.", "highest_top": {"energy_above_the_free_gas_eV": {"r²SCAN+rVV10": 1.22, "rev-vdW-DF2": 1.22, "PBE0-D3(BJ)": 1.14, "r²SCAN": 1.33}, "r²SCAN+rVV10": {"it_is": "a converged saddle", "zero-point_energy_above_the_free_gas's_eV": 0.17, "gas's_wavenumbers_per_cm": [450, 550, 700, 1080, 4400], "gas's_bonds_Å": [0.738], "nearest_contacts_Å": "H···N 1.93, H···N 1.99, H···B 2.08, H···H 2.11, H···N 2.25, H···N 2.31", "gas's_Bader_charge": -0.04, "from_its_centre_to_the_untouched_film's_nearest_atom_Å": 1.89, "film's_largest_move_Å": "N 0.41", "film's_strain_energy_eV": 0.32, "film's_bonds_changed": "none", "gas's_atoms_from_its_centre_Å": "H -0.14 -0.34 -0.01; H 0.14 0.34 0.01", "film's_atoms_within_4_Å_of_that_centre": "N -1.72 -0.73 -1.16; N 1.22 1.86 0.52; B 2.08 0.72 0.68; N 1.68 -0.31 1.62; H 1.55 -0.41 -1.82; H -0.12 -2.43 -0.36; N -0.37 -2.49 0.63; Si -2.23 0.96 -0.96; Si -0.69 -0.38 -2.51; Si 0.96 -1.88 1.62; N -1.03 1.32 -2.21; B 1.14 2.51 -0.76; N 1.00 -0.74 -2.60; B 0.82 2.36 1.83; N -2.54 1.76 0.59; N 2.13 2.17 -1.72; B -2.86 -1.59 -1.25; N 2.21 -2.65 0.64; Si -2.05 -2.69 0.97; N 3.41 0.91 0.17; N -2.26 -1.60 2.20; N 0.11 3.47 -1.13; N -0.21 3.37 1.74; B 3.30 1.47 -1.22; H 3.09 -2.15 0.75; N 1.54 1.89 3.01; Si 2.47 0.39 2.97; Si -1.88 3.18 1.41; Si -0.82 2.98 -2.51"}}, "barrier_to_diffusion_eV": {"r²SCAN+rVV10": 1.4, "rev-vdW-DF2": 1.4, "PBE0-D3(BJ)": 1.34, "r²SCAN": 1.39}, "the_step_across_that_top_in_r²SCAN+rVV10": {"gas's_move_Å": 6.3, "film's_largest_move_Å": 0.2, "smallest_ring_found_that_the_gas_passes_through": "Si₄B₃N₇", "top_above_the_minima_on_its_two_sides,_at_the_relaxations'_settings_eV": [1.12, 1.08]}}, "cell 5": {"search": "The potential tried 71 windows and relaxed 13 hops among 29 sites, in 16,015 force calls. The path repeats after 11.5 Å. DFT was run at 1 of its 3 tops, and at 1 of rival paths.", "highest_top": {"energy_above_the_free_gas_eV": {"r²SCAN+rVV10": 0.36, "rev-vdW-DF2": 0.43, "PBE0-D3(BJ)": 0.27, "r²SCAN": 0.46}, "r²SCAN+rVV10": {"it_is": "a converged saddle", "zero-point_energy_above_the_free_gas's_eV": 0.12, "gas's_wavenumbers_per_cm": [300, 430, 510, 700, 4420], "gas's_bonds_Å": [0.74], "nearest_contacts_Å": "H···H 1.81, H···H 1.91, H···B 2.30, H···N 2.32, H···N 2.36, H···H 2.36", "gas's_Bader_charge": -0.01, "from_its_centre_to_the_untouched_film's_nearest_atom_Å": 1.68, "film's_largest_move_Å": "H 0.24", "film's_strain_energy_eV": 0.06, "film's_bonds_changed": "none", "gas's_atoms_from_its_centre_Å": "H 0.11 -0.32 -0.15; H -0.11 0.32 0.15", "film's_atoms_within_4_Å_of_that_centre": "H 0.41 -1.21 1.40; H -0.66 -1.17 -1.68; H 2.12 0.76 -0.78; B -2.36 0.78 -0.02; N 0.64 -2.16 1.16; N -1.74 1.50 -1.09; N 2.40 1.11 0.14; N -2.27 1.31 1.32; N -1.52 -1.59 -2.02; N -0.01 2.93 0.72; Si -0.72 2.87 -0.85; N 0.86 2.52 -1.57; Si 1.58 2.67 0.02; N -3.25 -0.36 -0.27; Si -2.72 -1.93 -0.80; B 2.00 -2.58 1.31; N -2.20 -2.67 0.69; Si -0.68 -3.30 1.07; Si 3.44 -0.05 0.87; H -0.03 -0.19 -3.61; B -2.29 1.99 -2.29; N 3.13 -1.67 1.43; B -2.84 0.51 2.55"}}, "barrier_to_diffusion_eV": {"r²SCAN+rVV10": 0.52, "rev-vdW-DF2": 0.6, "PBE0-D3(BJ)": 0.46, "r²SCAN": 0.52}, "the_step_across_that_top_in_r²SCAN+rVV10": {"gas's_move_Å": 6.4, "film's_largest_move_Å": 0.0, "smallest_ring_found_that_the_gas_passes_through": "Si₅B₂N₇", "top_above_the_minima_on_its_two_sides,_at_the_relaxations'_settings_eV": [0.52, 0.53]}}}, "notes_on_the_results": {"doubts": ["The gas broke up or bonded to the film in 74 of the learned potential's 842 relaxations to a site, and in r²SCAN+rVV10's runs at 1 of 32 sites and tops. Those runs are left out. Many starts force it into tight places, so that share isn't a likelihood. Such a reaction could hold it more tightly, or carry it through in another form. A path also has to go round any hop in which it reacts, which can make the barrier far higher."]}, "run_times": ["r²SCAN+rVV10 relaxation and vibrations of the free gas, in VASP (2 atoms): 198 s on 16 vCPUs (AMD EPYC).", "single points in r²SCAN+rVV10, then rev-vdW-DF2, then r²SCAN, then PBE0-D3(BJ), in VASP, 16 runs (2 to 126 atoms): 162 to 1,438 s each on 16 vCPUs (AMD EPYC, Intel Xeon).", "r²SCAN+rVV10 relaxation of the film alone, in VASP, 6 runs (124 atoms): 172 to 258 s each on 16 vCPUs (AMD EPYC, Intel Xeon).", "the search for sites and paths with the learned potential PET-MAD-S 1.6, 5 runs (126 atoms): 1,842 to 4,628 s each on 16 vCPUs (AMD EPYC).", "r²SCAN+rVV10 relaxation of the gas at a site, in VASP, 20 runs (126 atoms): 143 to 658 s each on 16 vCPUs (AMD EPYC, Intel Xeon).", "r²SCAN+rVV10 search for the saddle at a top, in VASP, 12 runs (126 atoms): 275 to 1,378 s each on 16 vCPUs (AMD EPYC, Intel Xeon).", "r²SCAN+rVV10 relaxations from both sides of the highest top, in VASP, 5 runs (126 atoms): 625 to 1,702 s each on 16 vCPUs (AMD EPYC, Intel Xeon).", "single points in r²SCAN+rVV10, in VASP, 10 runs (124 atoms): 175 to 405 s each on 16 vCPUs (AMD EPYC, Intel Xeon).", "r²SCAN+rVV10 vibrations of the gas in the held film, in VASP, 10 runs (126 atoms): 451 to 756 s each on 16 vCPUs (AMD EPYC, Intel Xeon)."]}